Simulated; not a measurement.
{"formula": "InSb", "space_group": "F-43m", "property": "relaxed structure and ground state", "method": {"name": "optB88-vdW", "program": "VASP 6.6.1", "in_general": "The crystal is relaxed with density functional theory in VASP, a plane-wave PAW code, using optB88-vdW, a nonlocal van der Waals functional, with spin. DFT starts from a learned potential's guess (PET-MAD or PET-OMat) where that lies near the starting structure, and from the starting structure too where the guess goes far. A few collinear magnetic orders are tried wherever a moment survives, and the relaxation keeps the starting symmetry unless such an order lowers it. All this is at 0 K, for perfectly ordered crystals, without zero-point energy, spin–orbit coupling or a Hubbard U. VASP gives the energies, forces and stresses, and our own optimiser moves the atoms and the cell, with the stress corrected for the finite cutoff."}, "structure": {"cell": {"a": 6.612}, "sites": [["In", "4a", 0, 0, 0], ["Sb", "4c", 0.25, 0.25, 0.25]], "relaxed_in": "optB88-vdW", "starting_structure": "a measured one from the Crystallography Open Database", "before_relaxation": {"space_group": "F-43m", "cell": {"a": 6.487}, "sites": [["In", "4a", 0, 0, 0], ["Sb", "4c", 0.25, 0.25, 0.25]]}}, "values": {"volume_Å3_per_atom": 36.13, "density_g_per_cm3": 5.44, "formation_energy_eV_per_atom": -0.097, "band_gap_eV": 0.0, "magnetic_order": "none"}, "measured": ["Measured at an unlisted temperature: a = 6.478 Å (Wyckoff, Crystal Structures, volume 1, 1963; COD 9008853). The relaxed volume is 6.3% larger.", "The calculation began from the structure of COD 1538815 (Kolm et al., Physical Review 108, 965, 1957)."], "notes_on_the_results": {"notes": ["Relaxed InSb: space group F-43m, 2 atoms in the primitive cell, 36.13 Å³ per atom, 5.44 g/cm³", "Neighbours: In has 4 Sb at 2.86 Å [tetrahedron]. Sb has 4 In at 2.86 Å [tetrahedron].", "Formation energy: −0.097 eV per atom, from tetragonal In (space group I4/mmm) and rhombohedral Sb (space group R-3m).", "Magnetism: no moments survive from a start with parallel spins.", "Band gap (optB88-vdW): none, or under 0.05 eV, as the valence and conduction bands touch or nearly do. The density of states at the Fermi level, averaged over about 0.1 eV, is under 0.02 per eV per atom."]}, "run_times": {"this_calculation": ["VASP, optB88-vdW single point (2 atoms, 4×4×4 k-mesh, spin-polarised, light settings): 21 s on 16 vCPUs (AMD EPYC).", "The learned potential PET-OMat, finite-difference Hessian to precondition DFT's relaxation, 2 runs (2 atoms): 8 to 9 s each on 4 vCPUs (AMD EPYC).", "VASP, optB88-vdW relaxation, 2 runs (2 atoms, 3 steps): 60 s (9×9×9 k-mesh) and 1.7 min (12×12×12 k-mesh) on 16 vCPUs (AMD EPYC).", "VASP, optB88-vdW single point with band energies (2 atoms, 9×9×9 k-mesh, bands at 248 k-points): 48 s on 16 vCPUs (Intel Xeon).", "Together these used 63 vCPU-minutes."]}}